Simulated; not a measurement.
{"formula": "TiNb14Sn", "space_group": "P4/mmm", "property": "orbital make-up of the electronic states", "method": {"name": "r²SCAN, with Löwdin's projections of the states", "program": "our DFT code", "known_error": "In our tests on 61 crystals, our DFT code and VASP agreed within 0.05 eV on a centre and 1 point on a share nine times in ten, but another choice of orbitals often changes a share by 10 to 60% of itself, and typically moves a centre by 0.1 eV, or by 0.3 for an early metal's d and 0.7 for a metal's p."}, "notes": ["Our DFT code projects the states on free atoms' orbitals, made orthogonal by Löwdin's method, and our own script averages over energy, so counts and shares are approximate.", "A shell's centre is the mean energy of the middle 80% of its filled states, over all its element's atoms, and its marks are the means around their 10% and 90% points. Its count includes its share of the bonds, so a formally empty shell has one too.", "Energies are from the Fermi level, and states are counted down to −17 eV. A shell may have gaps between its marks, so its centre is a mean and needn't be a level. Weight in a distant band can pull a mark far out, and the centre too.", "Densities of states are of both spins, and are converged to about 5%, except beside narrow peaks and in dips. Those at the Fermi level are averaged over about 0.1 eV, so beside a steep edge they take in its tail.", "The rest of the states lies in shells that aren't named, such as most elements' outer s, or in no orbital, as between the atoms. Most metals' empty p shells aren't projected on, so their neighbours' counts and shares take in part of that weight.", "These states are calculated without spin–orbit coupling, which would split Sn 5p."], "values": {"filled_shells": {"Ti 3d": {"electrons_per_atom": 2.7, "centre_eV": -1.22, "lower_mark_eV": -2.8, "upper_mark_eV": -0.2}, "Nb 4d": {"electrons_per_atom": 4.3, "centre_eV": -1.72, "lower_mark_eV": -3.4, "upper_mark_eV": -0.4}, "Sn 5s": {"electrons_per_atom": 1.2, "centre_eV": -8.52, "lower_mark_eV": -8.8, "upper_mark_eV": -5.5}, "Sn 5p": {"electrons_per_atom": 2.9, "centre_eV": -3.34, "lower_mark_eV": -4.8, "upper_mark_eV": -1.0}}, "states_at_the_fermi_level_per_eV_per_atom": 1.18, "mean_states_per_eV_per_atom_in_ranges_from_the_fermi_level": {"−1.5 to 0 eV": 1.37, "−0.3 to 0 eV": 1.35, "0 to 0.3 eV": 1.0, "0 to 1.5 eV": 0.71}, "shares_at_the_fermi_level_percent": {"Nb 4d": 78, "Ti 3d": 7, "Sn 5p": 1, "the rest": 13}, "states_at_the_fermi_level_per_eV_per_atom_of_its_element": {"Ti 3d": 1.35, "Nb 4d": 1.06, "Sn 5s": 0.066, "Sn 5p": 0.26}}, "structure": {"cell": {"a": 6.633, "c": 6.618}, "sites": [["Ti", "1a", 0, 0, 0], ["Nb", "1b", 0, 0, 0.5], ["Nb", "1d", 0.5, 0.5, 0.5], ["Nb", "2e", 0, 0.5, 0.5], ["Nb", "2f", 0, 0.5, 0], ["Nb", "8r", 0.2446, 0.2446, 0.2584], ["Sn", "1c", 0.5, 0.5, 0]], "relaxed_in": "r²SCAN", "starting_structure": "a calculated one from the Alexandria database"}, "ground_state": {"method": "r²SCAN", "program": "our DFT code", "energy_above_hull_meV_per_atom": 43, "magnetic_order": "none"}, "notes_on_the_results": {"notes": ["Within 1.5 eV of the Fermi level the density of states, per eV and atom and averaged over about 0.1 eV, is highest (1.79) at −1.40 eV. It stays above half of that from −2.23 to +0.28 eV, which reaches beyond those 1.5 eV. Within 1.5 eV of the Fermi level it is lowest (0.36) at +1.15 eV."]}, "run_times": {"this_property": ["Our DFT code, r²SCAN single point with density of states (16 atoms, 6×6×6 k-mesh, 10×10×10 k-mesh for the density of states): 68 s on 16 vCPUs (Intel Xeon)."]}}